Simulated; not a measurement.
{"formula": "TiCoCuGa", "space_group": "F-43m", "property": "magnetocrystalline anisotropy and orbital moments", "method": {"name": "r²SCAN with spin–orbit coupling, in the projected form, by second variation, summed by tetrahedra", "program": "dft", "known_error": "On 20 ferromagnetic metals in our tests, given their measured structures and orders, it had the measured easy direction for 16 and the anisotropy constant within a factor of two for 10, but another order can reverse its sign. r²SCAN has no unique form for spins that can tilt. On 60 random magnets with small cells, in the DFT code but with smearing, older PAW data and coarser k-meshes, the spin–orbit part in its multicollinear form, which we trust less, differed from the projected form's by a median of 21%, and had the other sign for 6. In the projected form, second variation came within 10% of self-consistent runs for 56 of the 58 of those that had both."}, "notes": ["In the calculated order, spins are opposed in half of the Co–Co pairs at 4.18 Å and in all at 5.91 Å. The real crystal's pattern can be another.", "The anisotropy is for 0 K, and includes the dipolar energy. We haven't tested the orbital moments against measurements.", "The remaining notes are on the crystal's structure and ground state.", "r²SCAN puts the magnetic metals Cr, Fe and Co too low in energy beside many of their compounds, so one that has been made can seem unstable, most of all where that element is among its competing phases.", "r²SCAN can give a metal moments that are too large, or that the real one lacks, and can choose the wrong order."], "caution": "The crystal's structure or ground state is in some doubt; see the notes after the results.", "structure": {"cell": {"a": 5.91}, "sites": [["Ti", "4a", 0, 0, 0], ["Co", "4c", 0.25, 0.25, 0.25], ["Cu", "4d", 0.75, 0.75, 0.75], ["Ga", "4b", 0.5, 0.5, 0.5]], "relaxed_in": "r²SCAN", "starting_structure": "a calculated one from the Open Quantum Materials Database"}, "values": {"anisotropy_constant_MJ_per_m3": -0.078, "anisotropy_energy_meV_per_magnetic_atom": -0.025, "easy_plane_at_right_angles_to": "[1 −1 1]", "direction_is_clear_of_the_k_point_error": true, "orbital_moments_μB": {"spins along [1 −1 1]": {"Ti": -0.011, "Co": 0.049}, "spins along [110]": {"Ti": 0.001, "Co": 0.053}}}, "ground_state": {"method": "r²SCAN", "program": "dft", "energy_above_hull_meV_per_atom": 61, "magnetic_order": "antiferromagnetic"}, "notes_on_the_results": {"notes": ["Spin–orbit coupling is added to the collinear state by second variation. In r²SCAN the spin moments within atomic spheres are Ti ±0.05, Co ±1.43 μB.", "The spins lie in the plane at right angles to [1 −1 1]. Along [1 −1 1] they cost 0.0250 meV per magnetic atom more, so K = −0.078 MJ/m³, to within about 0.002 from the k-points and how they are summed. The order has less symmetry than the crystal, and this is for the domain whose spins are reversed by the shortest step along [101] and kept by that along [011].", "In meV per magnetic atom, the energy along [110] less that along [1 −1 1] is made of −0.0149 from spin–orbit coupling in second variation with smearing, −0.0015 from removing the smearing and −0.0086 from the dipolar fields between the atoms (without a sample's shape). Half the change in each element's spin–orbit energy is Ti −0.0120, Co −0.0110, Cu −0.0011, Ga +0.0089. That splits what two elements cause together equally between them, and would add up to the first part if second order were exact.", "Orbital moments are means over a site's atoms, projected on orthogonalised (Löwdin) atomic orbitals, in second variation, and positive where parallel to the atom's spin.", "The dipolar part is summed over the spin density of the run without spin–orbit coupling. It leaves out each atom's field on itself, taking an atom to be all the points that lie nearest to it. With touching spheres as the atoms, it would be −0.0089 meV per magnetic atom, in place of −0.0086.", "In its projected form, r²SCAN sees the spin density only along the direction that is being tested, so a tilt of the spins away from that direction has no exchange field.", "The finest k-mesh has 3,136 points. The directions' energies are summed on it by tetrahedra, which have no smearing but converge more slowly with the k-mesh. The density, the spin and orbital moments and the elements' shares have a Gaussian smearing of 0.1 eV. The PAW data and the cutoff, of 561 eV, are the defaults of the DFT code.", "The remaining notes are on the crystal's structure and ground state.", "In its magnetic order, a distortion strains the crystal by up to 0.2% and shifts atoms by up to 0.02 Å, which is averaged out in the structure that is given."]}, "run_times": {"this_property": ["r²SCAN single point (8 atoms, 392 k-points, spin-polarised): 25 s on 4 vCPUs (Intel Xeon).", "NumPy and SciPy, dipolar sum over the spin density: 4 s on 4 vCPUs (Intel Xeon).", "r²SCAN single point with force-theorem magnetic anisotropy, continued from the converged state, 2 runs (8 atoms, 392 k-points, spin-polarised): 83 s and 5.3 min (3,136-point k-mesh for the non-self-consistent bands) on 4 vCPUs (Intel Xeon).", "Together these used 29 vCPU-minutes."]}}